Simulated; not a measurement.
{"formula": "C12H20Cl2PtS2", "space_group": "P2_1/c", "property": "Bader charges", "method": {"name": "r²SCAN+rVV10, with Bader's analysis of the density", "program": "our DFT code", "known_error": "In our tests on over 100 crystals, our DFT code's and VASP's mean charges of an element differed by 0.01 e in the median, and by about 0.3 e at most, in perchlorates, where our DFT code's match a calculation with all the electrons."}, "notes": ["Sites are numbered by element in the order of the structure's list, and are given only where an element's atoms differ by 0.05 e or more.", "A Bader charge is not an oxidation state: in a salt it's usually smaller, and in an alloy it also counts how the atoms share the space.", "Our own script averages the atoms' charges, and gives any maximum of the density on a bond between two like atoms of a non-metal or metalloid to those atoms.", "The values leave out spin–orbit coupling.", "The remaining notes are on the crystal's structure and ground state.", "In a crystal of molecules, the gap in r²SCAN+rVV10 was typically 35 to 45% narrower than by G₀W₀ in our tests.", "With spin–orbit coupling a gap in r²SCAN+rVV10 is usually too narrow, so it needn't be nearer the real one than the gap without."], "values": {"mean_charges_e": {"Pt": 0.43, "C": -0.02, "H": 0.04, "S": 0.03, "Cl": -0.53}, "charges_of_unlike_sites_e": {"C1": 0.0, "C2": 0.0, "C3": 0.0, "C4": -0.01, "C5": -0.07, "C6": -0.07, "H1": 0.04, "H2": 0.03, "H3": 0.02, "H4": 0.03, "H5": 0.04, "H6": 0.04, "H7": 0.04, "H8": 0.07, "H9": 0.03, "H10": 0.09}, "mean_basin_volumes_Å3": {"Pt": 22.4, "C": 8.3, "H": 6.4, "S": 20.5, "Cl": 31.7}}, "structure": {"cell": {"a": 7.715, "b": 11.926, "c": 10.467, "beta": 131.2}, "sites": [["Pt", "2a", 0, 0, 0], ["C", "4e", 0.2669, 0.2404, 0.2536], ["C", "4e", 0.2792, 0.6704, 0.1201], ["C", "4e", 0.3274, 0.2427, 0.1388], ["C", "4e", 0.3413, 0.6658, 0.0056], ["C", "4e", 0.4001, 0.1416, 0.3744], ["C", "4e", 0.4967, 0.1467, 0.199], ["H", "4e", 0.0828, 0.229, 0.1792], ["H", "4e", 0.1467, 0.609, 0.0798], ["H", "4e", 0.1741, 0.2318, 0.0052], ["H", "4e", 0.2154, 0.7532, 0.1173], ["H", "4e", 0.2408, 0.6012, 0.9084], ["H", "4e", 0.3062, 0.7457, 0.9413], ["H", "4e", 0.3181, 0.1822, 0.8267], ["H", "4e", 0.3357, 0.1105, 0.4339], ["H", "4e", 0.4098, 0.1784, 0.6524], ["H", "4e", 0.4822, 0.6192, 0.3891], ["S", "4e", 0.3755, 0.0321, 0.2383], ["Cl", "4e", 0.1274, 0.5252, 0.3538]], "relaxed_in": "r²SCAN+rVV10", "starting_structure": "a measured one from the Crystallography Open Database"}, "ground_state": {"method": "r²SCAN+rVV10", "program": "our DFT code", "energy_above_hull_meV_per_atom": 73, "magnetic_order": "none"}, "notes_on_the_results": {"notes": ["The basins leave out 2% of the cell, where the density is under 0.001 electrons per bohr³.", "The remaining notes are on the crystal's structure and ground state.", "Its volume ends 6% smaller than in the measured structure from which it began. The calculation leaves out thermal and zero-point expansion."]}, "run_times": {"this_property": ["Our DFT code, r²SCAN+rVV10 single point with Bader charges (74 atoms, 60 k-points): 24 s on 16 vCPUs (AMD EPYC)."]}}